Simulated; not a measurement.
{"formula": "Y2Co15Cu2", "space_group": "R-3m", "property": "relaxed structure and formation energy", "method": {"name": "r²SCAN", "program": "dft", "known_error": "On magnetic metals in our tests, it missed measured formation enthalpies by 0.08 eV per atom and volumes by 2% on average. Its competing phases and elements may have used any of our builds. Put on one zero, their energies agreed within 0.13 meV per atom in nine of ten, but about one magnetic run in fifty ended in another state."}, "notes": ["A learned potential took the relaxation's first steps, and DFT finished it. No distortion of lower symmetry was looked for, except any that an order of spins or orbitals brings, so the crystal may be unstable against one.", "The hull is built from a list of measured and predicted phases of these elements, in the same method. Most of those were relaxed by a learned potential and then loosely by DFT, which in a few left the potential's cell as it was.", "In our tests the cohesive energies of 22 transition metals missed by 0.4 eV per atom on average, and a compound carries its elements' errors in proportion.", "The states at the Fermi level are averaged over about 0.1 eV.", "A label such as Co1 counts that element's sites, in the structure's order.", "The formation energy is relative to hcp Y (ferromagnetic in r²SCAN, unlike the real metal; the moments lower that metal by about 40 meV per Y atom), ferromagnetic fcc Co (lower in r²SCAN than its usual form) and fcc Cu.", "Our list of phases has no other structure of this formula, so none was compared.", "r²SCAN puts the magnetic metals Cr, Fe and Co too low in energy beside many of their compounds, so one that has been made can seem unstable, most of all where that element is among its competing phases. In our tests, the formation energies of CoSb, Co₂P, Zr₂Co, HfCo₂, FeGe, FeSi and Cr₃Si lay about 0.1 to 0.2 eV per atom above measured ones, but those of Pt's alloys with Cr or Fe (CrPt₃, FePt, FePt₃ and Fe₃Pt) lay about as far below.", "r²SCAN can give a metal moments that are too large, or that the real one lacks, and can choose the wrong order."], "values": {"formation_energy_eV_per_atom": -0.053, "energy_above_hull_meV_per_atom": 29, "cohesive_energy_eV_per_atom": 4.63, "band_gap_eV": 0.0, "states_at_fermi_level_per_eV_per_atom": 0.67, "unenhanced_sommerfeld_coefficient_mJ_per_K2_per_mol_of_atoms": 1.59, "density_g_per_cm3": 8.14, "volume_Å3_per_atom": 12.77, "magnetic_order": "ferromagnetic", "kind_of_order_is_decided_in_this_method": true, "net_moment_μB_per_formula_unit": 25.36, "dimensions_of_bonding": 3, "is_polar": false, "nearest_neighbours_Å": {"Co–Co": 2.36, "Cu–Cu": 2.37, "Y–Cu": 2.9}, "neighbours": {"Y": "1 Cu at 2.90 Å and 18 Co at 2.99 to 3.18 Å", "Co1": "8 Co (4 at 2.36 and 4 at 2.41 Å), 2 Cu at 2.55 Å and 2 Y at 3.18 Å [icosahedron]", "Co2": "8 Co at 2.36 to 2.59 Å, 2 Cu at 2.68 Å and 2 Y at 2.99 Å [distorted icosahedron]", "Co3": "8 Co at 2.41 to 2.59 Å, 1 Cu at 2.58 Å and 3 Y (1 at 3.03, 1 at 3.11 and 1 at 3.17 Å) [distorted icosahedron]", "Cu": "1 Cu at 2.37 Å, 12 Co (3 at 2.55, 3 at 2.58 and 6 at 2.68 Å) and 1 Y at 2.90 Å"}, "shortest_distances_of_other_pairs_Å": {"Y–Y": 3.89}, "lowest_mixture_of_other_formulas": [{"formula": "YCo11", "space_group": "I4_1/amd", "share_of_atoms": 0.861, "formation_energy_eV_per_atom": -0.06, "structure_is_from": "our own calculations"}, {"formula": "YCu5", "space_group": "P6/mmm", "share_of_atoms": 0.077, "formation_energy_eV_per_atom": -0.194, "structure_is_from": "the Materials Project"}, {"formula": "YCu2", "space_group": "Imma", "share_of_atoms": 0.062, "formation_energy_eV_per_atom": -0.244, "structure_is_from": "the Materials Project"}], "energy_above_that_mixture_meV_per_atom": 29}, "structure": {"cell": {"a": 8.349, "c": 12.054}, "sites": [["Y", "6c", 0, 0, 0.3387], ["Co", "9d", 0.5, 0, 0.5], ["Co", "18f", 0.2882, 0, 0], ["Co", "18h", 0.1669, 0.8331, 0.4907], ["Cu", "6c", 0, 0, 0.0983]], "relaxed_in": "r²SCAN", "before_relaxation": {"source": "a calculated one from the Alexandria database", "space_group": "R-3m", "cell": {"a": 8.368, "c": 12.033}, "sites": [["Y", "6c", 0, 0, 0.3438], ["Co", "9d", 0.5, 0, 0.5], ["Co", "18f", 0.2879, 0, 0], ["Co", "18h", 0.166, 0.834, 0.4856], ["Cu", "6c", 0, 0, 0.1013]]}}, "run_times": {"relaxation_and_ground_state": ["The learned potential PET-OMat, first guess at the structure, which DFT may not use (19 atoms): 9 s on 4 vCPUs (Intel Xeon).", "r²SCAN single point, 2 runs (19 atoms): 21 s (175 k-points, light settings) and 25 s (50 k-points, spin-polarised) on 4 vCPUs (Intel Xeon).", "r²SCAN single point, 13 runs (spin-polarised): from 8 s (19 atoms, 196 k-points, light settings) to 2.0 min (38 atoms, 98 k-points, light settings) on 16 vCPUs, summing to 9.0 min.", "r²SCAN relaxation, 3 runs (spin-polarised, 8 steps): from 24 s (19 atoms, 175 k-points) to 77 s (38 atoms, 108 k-points) on 16 vCPUs (AMD EPYC), summing to 2.3 min.", "r²SCAN single point with band energies (19 atoms, 400 k-points, bands at 110 k-points, spin-polarised): 36 s on 16 vCPUs (AMD EPYC).", "Together these used 3.2 vCPU-hours."]}}